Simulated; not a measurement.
{"formula": "K2SrMgCl6", "space_group": "P2_1/c", "property": "effective masses", "method": {"name": "r²SCAN+rVV10 without spin–orbit coupling or phonons, as the bare bands' conductivity masses, averaged over each edge's carriers at 300 K", "program": "The DFT code and BoltzTraP2 26.3.1", "known_error": "We have no test on bands as narrow as its holes', whose masses depend strongly on the functional, and whose real carriers often hop as small polarons, while in our tests the electrons' masses of 12 semiconductors were 8% off HSE06's."}, "notes": ["A carrier's mass is the harmonic mean over directions.", "The distance to the next band is the least at one k-point, among the states within 0.1 eV of the edge.", "Coordinates of k are in the reciprocal axes of the conventional cell.", "The remaining notes are on the crystal's structure and ground state.", "The gap of a halide in r²SCAN+rVV10 is typically 25 to 35% too narrow, by our tests."], "structure": {"cell": {"a": 7.097, "b": 7.465, "c": 12.418, "beta": 124.27}, "sites": [["K", "4e", 0.2762, 0.0723, 0.7525], ["Sr", "2a", 0, 0, 0], ["Mg", "2d", 0.5, 0, 0.5], ["Cl", "4e", 0.1682, 0.0264, 0.2681], ["Cl", "4e", 0.2612, 0.6824, 0.0499], ["Cl", "4e", 0.3766, 0.2149, 0.053]], "relaxed_in": "r²SCAN+rVV10", "starting_structure": "a calculated one from the Alexandria database"}, "values": {"electron_mass_mₑ": 0.41, "electron_masses_by_direction_mₑ": {"along b": 0.4, "at 3° from the normal to the bc plane": 0.41, "at 3° from c": 0.42}, "electron_density_of_states_mass_mₑ": 0.4, "effective_density_of_conduction_states_at_300_K_per_cm3": 6.4e+18, "conduction_bottom_at": "Γ", "distance_to_the_next_conduction_band_eV": 0.56, "hole_mass_mₑ": 12, "hole_masses_by_direction_mₑ": {"at 16° from the normal to the ab plane": 6.9, "at 16° from a": 17, "along b": 20}, "hole_density_of_states_mass_mₑ": 20, "effective_density_of_valence_states_at_300_K_per_cm3": 2.2e+21, "valence_top_at": "zone-boundary point k = (0.5, 0, 0)", "distance_to_the_next_valence_band_eV": 0.0}, "ground_state": {"method": "r²SCAN+rVV10", "program": "dft", "energy_above_hull_meV_per_atom": 29, "magnetic_order": "none"}, "run_times": {"this_property": ["r²SCAN+rVV10 single point with band energies, 6 runs (20 atoms, 24 k-points): from 16 s (bands at 33 k-points) to 69 s (bands at 320 k-points) on 16 vCPUs, summing to 3.0 min.", "BoltzTraP2, band interpolation and Boltzmann transport (20 atoms, 16 bands, 538 irreducible k-points): 13 s on 4 vCPUs (AMD EPYC).", "Together these used 49 vCPU-minutes."]}}